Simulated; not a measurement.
{"subject": "a clean grain boundary", "material": "Ru (hcp)", "boundary": "(22-43)[1-100] symmetric tilt boundary", "method": "Plane-wave PAW DFT in our DFT code, at 0 K, without vibrations or spin–orbit coupling. The cell is a periodic bicrystal of 80 atoms, with two equivalent boundaries about 13 Å apart. r²SCAN relaxed its atoms (to 0.01 eV/Å, from a shaken start in place of the program's test for saddles) and its third vector, with the other two held at r²SCAN's bulk lattice. The boundary's energy is the bicrystal's excess over the perfect crystal, on the same k-points in the plane. The work of separation is the energy to part one boundary into two faces in the same repeat, so it has no plastic work and no larger reconstruction. The faces are as the cut leaves them, and may keep part of the boundary. r²SCAN relaxed the faces on a coarser mesh, and their energy is on the bicrystal's. The values in PBEsol and RPBE are single points on r²SCAN's structures, scaled evenly to each method's own bulk volume. The bicrystal's mesh has 80 k-points, a Gaussian smearing of 0.15 eV is extrapolated to none, and the smooth cutoff's middle is 450 eV in r²SCAN, 450 eV in PBEsol and 450 eV in RPBE. The search for lower electronic states was on for these energies.", "search": "Potentials only proposed the structures. 736 trials, many with annealing, varied the grains' slide and the boundary's number of atoms, in repeats of up to 2 coincidence cells. Most ran on the learned potential NEP89, and the learned potential PET-MAD ranked the best. The first two searches, which were independent, ended on the same energy. r²SCAN relaxed 4 candidates, and this is the lowest that ended soundly, or the simplest within 0.003 J/m² plus 0.7% of it. The cut is the weakest that the potential found among 79 flat and wavy ones, with the two weakest compared in r²SCAN.", "lab_check": "This sort missed its lab check, of clean boundaries in metals. The median of three of our higher-energy boundaries stood for a polycrystal. The energies were measured hot, and ours are at 0 K. Works of separation are unchecked.", "our_tests": "These are of samples from all our crystals. Of 62 boundaries searched again, about three times as long and from other seeds, 4 fell by 3 to 5% in energy and no other by over 1%. In 30, grains 1.7 times as thick changed the energy by 1.3% on average (at most 6.5%), and the excess volume by 0.03 Å (10% of its mean). Relaxing 13 again, with no symmetry and the program's own tolerances and test for saddles, left 12 within 0.5%, while one grain of the other transformed. On six, VASP's r²SCAN was within 3% of our DFT code's in the work of separation, and in the energy within 4%, or 0.003 J/m² for a twin of 0.02.", "doubts": ["Some of these results are doubtful; see the notes after them."], "geometry": {"relation": "The upper grain is the lower one turned by 180° about the boundary's normal.", "disorientation_deg": 51, "lower_grain's_directions": {"x": "[1-100]", "y": "[11-2-4]"}, "r²SCAN_lattice_constants_A": [2.704, 2.704, 4.262], "in_series": ["symmetric tilt about [1-100], at 129° (the tilt angle, which is 0° on (0001))", "twins by 180° about the boundary's normal"]}, "boundary_energy_J_m2": {"r²SCAN": 2.12, "PBEsol": 2.248, "RPBE": 1.931}, "work_of_separation_J_m2": {"r²SCAN": 4.9, "PBEsol": 5.28, "RPBE": 4.1}, "agreement": "The methods agree on the sign of the boundary's energy, and span 15% of r²SCAN's value. The methods agree on the sign of the work of separation, and span 24% of r²SCAN's value.", "r²SCAN_form": {"about": "A bond joins atoms within 3.24 Å. An atom is disturbed if its nearest shells, of twelve or more atoms, lie, as a root mean square, over a tenth of the shortest bond from their places in either grain. A hole's radius is the distance from its middle to the nearest nucleus. Counts are for one boundary.", "excess_volume_A3_per_A2": 0.3, "repeat_in_coincidence_cells": 1, "repeat's_area_A2": 44.2, "the_boundary's_plane_is": "no mirror or glide plane", "disturbed_atoms_per_nm2": 31.7, "net_bonds_missing_per_nm2": 15.8, "bonds_cut_in_separation_per_nm2": 45.2, "shortest_distances_A": {"bicrystal": {"Ru–Ru": 2.35}, "bulk": {"Ru–Ru": 2.64}}, "roomiest_hole's_radius_A": {"bicrystal": 2.12, "bulk": 1.89}}, "r²SCAN_sites": {"about": "The 12 most disturbed of the boundary's unlike sites, and then the bulk's.", "columns": ["element", "height_over_the_boundary_A", "in_each_repeat", "bonds", "shortest_bond_A", "mean_bond_A", "voronoi_volume_A3", "bader_charge_e"], "rows": [["Ru", -0.1, 1, 10, 2.47, 2.6, 13.6, -0.01], ["Ru", -0.56, 1, 11, 2.57, 2.82, 16.8, 0.01], ["Ru", -0.16, 1, 12, 2.65, 2.76, 15.0, -0.04], ["Ru", -0.14, 1, 12, 2.59, 2.69, 14.0, 0.0], ["Ru", 1.76, 1, 10, 2.47, 2.69, 15.0, -0.02], ["Ru", 1.02, 1, 11, 2.35, 2.64, 13.4, -0.02], ["Ru", 1.14, 1, 11, 2.61, 2.75, 15.5, -0.02], ["Ru", -1.46, 1, 11, 2.61, 2.71, 14.8, 0.01], ["Ru", -1.33, 1, 11, 2.35, 2.61, 13.0, -0.01], ["Ru", -1.41, 1, 11, 2.51, 2.66, 13.9, 0.0], ["Ru", 1.1, 1, 11, 2.51, 2.66, 13.9, 0.02], ["Ru", -2.0, 1, 11, 2.51, 2.67, 14.1, 0.02], ["Ru", "bulk", null, 12, 2.64, 2.67, 13.5, 0.0]]}, "r²SCAN_other_forms": [{"repeat_in_coincidence_cells": 2, "boundary_energy_J_m2": 2.125, "excess_volume_A3_per_A2": 0.26}, {"repeat_in_coincidence_cells": 1, "boundary_energy_J_m2": 2.212, "excess_volume_A3_per_A2": 0.26}], "r²SCAN_structure": {"about": "The relaxed bicrystal, in Cartesian Å. One boundary lies at z = 12.51, and the other at about 0.", "cell": [[4.684, 0.0, 0.0], [-2.342, 9.44, 0.0], [0.0, 0.0, 25.026]], "atoms": ["Ru -0.80 8.06 1.02", "Ru 0.76 1.17 1.10", "Ru 1.58 3.73 1.14", "Ru 0.74 6.13 1.76", "Ru 1.58 8.75 2.11", "Ru 3.08 1.82 2.19", "Ru -0.83 4.25 2.46", "Ru -1.60 6.72 2.97", "Ru -0.78 9.34 3.27", "Ru 0.76 2.39 3.46", "Ru 1.55 4.83 3.83", "Ru 0.75 7.34 4.15", "Ru 3.89 0.44 4.45", "Ru 3.11 2.94 4.70", "Ru -0.79 5.42 5.04", "Ru -1.59 7.92 5.34", "Ru 1.55 1.03 5.65", "Ru 0.76 3.52 5.96", "Ru 1.54 6.00 6.27", "Ru 0.76 8.51 6.56", "Ru 3.88 1.60 6.87", "Ru 3.10 4.10 7.19", "Ru -0.80 6.59 7.50", "Ru -1.59 9.09 7.77", "Ru 1.54 2.19 8.09", "Ru 0.76 4.70 8.41", "Ru 1.55 7.15 8.74", "Ru 3.09 0.20 8.94", "Ru 3.88 2.81 9.28", "Ru 3.10 5.26 9.74", "Ru -0.76 7.70 10.00", "Ru 0.73 0.78 10.13", "Ru 1.51 3.38 10.51", "Ru 0.75 5.81 11.05", "Ru 1.57 8.33 11.11", "Ru 3.05 1.41 11.19", "Ru -0.91 3.90 11.95", "Ru -1.57 6.43 12.36", "Ru -0.76 8.96 12.37", "Ru 0.71 1.95 12.42", "Ru 3.14 1.38 13.54", "Ru 1.58 8.28 13.61", "Ru 0.76 5.71 13.65", "Ru 1.60 3.31 14.27", "Ru 0.76 0.69 14.62", "Ru -0.74 7.62 14.70", "Ru 3.17 5.19 14.97", "Ru 3.94 2.72 15.48", "Ru 3.12 0.10 15.79", "Ru 1.58 7.05 15.97", "Ru 0.79 4.61 16.34", "Ru 1.59 2.10 16.66", "Ru -1.55 9.00 16.97", "Ru -0.77 6.50 17.21", "Ru 3.14 4.02 17.56", "Ru 3.93 1.52 17.86", "Ru 0.80 8.41 18.17", "Ru 1.58 5.92 18.47", "Ru 0.80 3.44 18.78", "Ru 1.58 0.93 19.07", "Ru -1.54 7.84 19.38", "Ru -0.76 5.34 19.70", "Ru 3.14 2.85 20.01", "Ru 3.93 0.35 20.28", "Ru 0.80 7.25 20.60", "Ru 1.58 4.74 20.93", "Ru 0.80 2.29 21.25", "Ru -0.74 9.24 21.45", "Ru -1.54 6.63 21.80", "Ru -0.76 4.18 22.25", "Ru 3.11 1.74 22.52", "Ru 1.61 8.66 22.64", "Ru 0.83 6.06 23.02", "Ru 1.59 3.63 23.56", "Ru 0.77 1.11 23.62", "Ru -0.71 8.03 23.70", "Ru 3.25 5.54 24.47", "Ru 3.92 3.01 24.87", "Ru 3.10 0.48 24.88", "Ru 1.63 7.49 24.93"]}, "notes_on_the_results": {"doubts": ["With all its atoms free, the cleaved cell's thin grains or its second boundary changed, and r²SCAN's work of separation was 4.90 J/m². So the half of it around that boundary was held, which can leave the work a few per cent high.", "On the final mesh the cleaved cell has a force of 0.3 eV/Å left, counting its held atoms.", "In r²SCAN the cleaved cell is spin-polarised."]}, "run_times": ["search for the boundary's low forms, on the learned potential NEP89 (in LAMMPS) and the learned potential PET-MAD, 2 runs: 371 to 543 s each on 16 vCPUs (AMD EPYC).", "r²SCAN relaxation of the bulk, in our DFT code (2 atoms): 21 s on 16 vCPUs (AMD EPYC).", "r²SCAN relaxation of one form of the boundary, with single points of it and of the perfect crystal, in our DFT code, 3 runs (78 to 80 atoms): 488 to 498 s each on 16 vCPUs (AMD EPYC).", "r²SCAN relaxation of one form of the boundary, with single points of it and of the perfect crystal, in our DFT code (154 atoms): 460 s on 32 vCPUs (AMD EPYC).", "r²SCAN single points of the bicrystal and the perfect crystal, in our DFT code, 2 runs (80 atoms): 1,540 to 1,627 s each on 16 vCPUs (AMD EPYC).", "search for the weakest cut, on the learned potential PET-MAD, 2 runs (80 atoms): 86 to 106 s each on 16 vCPUs (AMD EPYC).", "r²SCAN relaxation and single point of the cleaved cell, in our DFT code, 3 runs (80 atoms): 8,098 to 12,311 s each on 16 vCPUs (AMD EPYC).", "r²SCAN relaxation and single point of the cleaved cell, in our DFT code, in which at least one calculation stopped for want of memory (80 atoms): 8,364 s on 16 vCPUs (AMD EPYC).", "r²SCAN relaxation and single point of the cleaved cell, in our DFT code (80 atoms): 5,784 s on 32 vCPUs (AMD EPYC).", "PBEsol relaxation of the bulk, in our DFT code (2 atoms): 17 s on 16 vCPUs (AMD EPYC).", "PBEsol single points of the bicrystal and the perfect crystal, in our DFT code (80 atoms): 901 s on 16 vCPUs (AMD EPYC).", "PBEsol single point of the cleaved cell, in our DFT code (80 atoms): 718 s on 16 vCPUs (AMD EPYC).", "RPBE relaxation of the bulk, in our DFT code (2 atoms): 17 s on 16 vCPUs (AMD EPYC).", "RPBE single points of the bicrystal and the perfect crystal, in our DFT code (80 atoms): 993 s on 16 vCPUs (Intel Xeon).", "RPBE single point of the cleaved cell, in our DFT code (80 atoms): 1,526 s on 16 vCPUs (AMD EPYC).", "r²SCAN single points of the bicrystal and the perfect crystal, in our DFT code (154 atoms): 1,078 s on 32 vCPUs (AMD EPYC)."]}